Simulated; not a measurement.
{"formula": "La2Mg16Ag", "space_group": "R3m", "property": "relaxed structure and formation energy", "method": {"name": "r²SCAN", "program": "dft", "known_error": "On alloys and other crystals with few anions or none in our tests, it missed measured formation enthalpies by 0.05 eV per atom and volumes by 1.5% on average. Its competing phases and elements may have used any of our builds. Put on one zero, their energies agreed within 0.13 meV per atom in nine of ten, but about one magnetic run in fifty ended in another state."}, "notes": ["A learned potential took the relaxation's first steps, and DFT finished it. No distortion of lower symmetry was looked for, except any that an order of spins or orbitals brings, so the crystal may be unstable against one.", "The hull is built from a list of measured and predicted phases of these elements, in the same method. Most of those were relaxed by a learned potential and then loosely by DFT, which in a few left the potential's cell as it was.", "In our tests the cohesive energies of 22 transition metals missed by 0.4 eV per atom on average, and a compound carries its elements' errors in proportion.", "The states at the Fermi level are averaged over about 0.1 eV.", "A label such as La1 counts that element's sites, in the structure's order.", "The formation energy is relative to double hcp La, hcp Mg and fcc Ag.", "Our list of phases has no other structure of this formula, so none was compared."], "values": {"formation_energy_eV_per_atom": -0.09, "energy_above_hull_meV_per_atom": 22, "cohesive_energy_eV_per_atom": 2.1, "band_gap_eV": 0.0, "states_at_fermi_level_per_eV_per_atom": 0.48, "unenhanced_sommerfeld_coefficient_mJ_per_K2_per_mol_of_atoms": 1.14, "density_g_per_cm3": 2.79, "volume_Å3_per_atom": 24.24, "magnetic_order": "none", "dimensions_of_bonding": 3, "is_polar": true, "nearest_neighbours_Å": {"Mg–Ag": 2.9, "Mg–Mg": 2.95, "La–Ag": 3.46, "La–Mg": 3.62}, "neighbours": {"La1": "1 Ag at 3.46 Å and 18 Mg at 3.62 to 4.01 Å", "La2": "19 Mg at 3.62 to 4.02 Å", "Mg1": "1 Ag at 2.90 Å, 12 Mg (3 at 3.27, 3 at 3.30 and 6 at 3.34 Å) and 1 La at 3.69 Å", "Mg2": "9 Mg at 2.96 to 3.30 Å and 3 La (1 at 3.75, 1 at 3.77 and 1 at 4.02 Å) [distorted icosahedron]", "Mg3": "8 Mg at 2.95 to 3.14 Å, 1 Ag at 3.21 Å and 3 La (1 at 3.75, 1 at 3.78 and 1 at 4.01 Å) [distorted icosahedron]", "Mg4": "9 Mg at 2.95 to 3.27 Å, 1 Ag at 3.03 Å and 2 La at 3.81 and 3.95 Å [icosahedron]", "Mg5": "9 Mg at 2.95 to 3.34 Å, 1 Ag at 3.43 Å and 2 La at 3.62 Å", "Ag": "13 Mg at 2.90 to 3.43 Å and 1 La at 3.46 Å"}, "lowest_mixture_of_other_formulas": [{"formula": "La2Mg17", "space_group": "P6_3/mmc", "share_of_atoms": 0.727, "formation_energy_eV_per_atom": -0.093, "structure_is_from": "the Materials Project"}, {"formula": "LaMg9Ag3", "space_group": "C2/m", "share_of_atoms": 0.228, "formation_energy_eV_per_atom": -0.167, "structure_is_from": "Alexandria"}, {"formula": "LaMg3", "space_group": "Fm-3m", "share_of_atoms": 0.045, "formation_energy_eV_per_atom": -0.152, "structure_is_from": "the Materials Project"}], "energy_above_that_mixture_meV_per_atom": 22}, "structure": {"cell": {"a": 10.265, "c": 15.14}, "sites": [["La", "3a", 0, 0, 0], ["La", "3a", 0, 0, 0.3358], ["Mg", "3a", 0, 0, 0.5799], ["Mg", "9b", 0.1652, 0.8348, 0.1544], ["Mg", "9b", 0.1686, 0.8314, 0.848], ["Mg", "9b", 0.1715, 0.8285, 0.5013], ["Mg", "18c", 0.0004, 0.2978, 0.6684], ["Ag", "3a", 0, 0, 0.7714]], "relaxed_in": "r²SCAN", "before_relaxation": {"source": "a calculated one from the Alexandria database", "space_group": "R3m", "cell": {"a": 10.274, "c": 15.206}, "sites": [["La", "3a", 0, 0, 0], ["La", "3a", 0, 0, 0.3389], ["Mg", "3a", 0, 0, 0.5803], ["Mg", "9b", 0.1645, 0.8355, 0.1554], ["Mg", "9b", 0.169, 0.831, 0.8499], ["Mg", "9b", 0.1709, 0.8291, 0.5025], ["Mg", "18c", 0.0004, 0.2989, 0.6697], ["Ag", "3a", 0, 0, 0.7724]]}}, "notes_on_the_results": {"notes": ["The relaxed crystal is itself among the listed phases, one from Alexandria.", "No lower state came from starting with parallel or opposed spins."]}, "run_times": {"relaxation_and_ground_state": ["The learned potential PET-MAD, first guess at the structure, which DFT may not use (19 atoms): 14 s on 4 vCPUs (Intel Xeon).", "r²SCAN single point, 4 runs (19 atoms): from 15 s (80 k-points, light settings) to 40 s (3×3×3 k-mesh, spin-polarised) on 4 vCPUs (AMD EPYC), summing to 1.7 min.", "r²SCAN single point, 7 runs: from 11 s (19 atoms, 80 k-points, spin-polarised, light settings) to 64 s (38 atoms, 64 k-points, spin-polarised, light settings) on 16 vCPUs (AMD EPYC), summing to 3.3 min.", "r²SCAN relaxation (19 atoms, 108 k-points, 4 steps): 20 s on 16 vCPUs (AMD EPYC).", "r²SCAN single point with band energies (19 atoms, 108 k-points, bands at 69 k-points): 22 s on 16 vCPUs (AMD EPYC).", "Together these used 71 vCPU-minutes."]}}